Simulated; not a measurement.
{"formula": "BaZrS3", "space_group": "Pnma", "property": "electronic permittivity and Born charges", "method": {"name": "HSE06 perturbation theory, with the ions held, on the structure from r²SCAN+rVV10", "program": "dft", "known_error": "In our tests of HSE06 on 19 crystals without moments, the electronic permittivity was typically 2% from the measured one, and at worst 35% too low."}, "notes": ["Those differ slightly, which adds to the error of any difference between the runs, and can by itself fail a check.", "The indices and the reflectance, at normal incidence, hold well below the gap and above the vibrations, and the polarisability is by Clausius and Mossotti's relation. A single permittivity is a mean over directions, and the single index and the reflectance follow from the mean electronic permittivity. The principal indices are listed lowest first, and the birefringence is their spread.", "Tensors have x along a and y in the plane of a and b, and a Born tensor is that of the atom at its site's listed position, with a row for each direction of the field. An element's sites are numbered in the structure's order.", "The structure's stability wasn't tested in HSE06.", "The remaining notes are on the crystal's structure and ground state.", "The gap in r²SCAN+rVV10 is typically 20 to 30% too narrow, by our tests."], "caution": "Some of these results are doubtful; see the notes after them.", "structure": {"cell": {"a": 7.098, "b": 9.993, "c": 7.011}, "sites": [["Ba", "4c", 0.0467, 0.25, 0.4902], ["Zr", "4a", 0, 0, 0], ["S", "4c", 0.4951, 0.25, 0.5633], ["S", "8d", 0.2105, 0.533, 0.7105]], "relaxed_in": "r²SCAN+rVV10", "starting_structure": "a calculated one from the Materials Project"}, "values": {"electronic_permittivity": 7.56, "refractive_index": 2.75, "principal_refractive_indices": [2.738, 2.753, 2.758], "birefringence": 0.02, "reflectance_below_the_gap": 0.218, "electronic_polarisability_Å3_per_formula_unit": 20.4, "electronic_permittivity_tensor": [[7.58, 0, 0], [0, 7.61, 0], [0, 0, 7.5]], "born_charges_e": [{"site": "Ba", "mean": 2.7, "tensor": [[2.66, 0, 0.21], [0, 2.7, 0], [0.21, 0, 2.72]]}, {"site": "Zr", "mean": 7.37, "tensor": [[7.36, -0.02, -0.58], [-0.01, 7.48, -0.69], [0.7, 0.88, 7.26]]}, {"site": "S1", "mean": -3.36, "tensor": [[-1.9, 0, -0.17], [0, -6.07, 0], [0.01, 0, -2.12]]}, {"site": "S2", "mean": -3.35, "tensor": [[-4.06, 0.05, 2.0], [0.07, -2.06, 0], [1.94, -0.05, -3.93]]}]}, "ground_state": {"method": "r²SCAN+rVV10", "program": "dft", "energy_above_hull_meV_per_atom": 0, "magnetic_order": "none"}, "notes_on_the_results": {"notes": ["The field's k-mesh was a little too coarse. So HSE06's response is corrected by two thirds of the change that r²SCAN shows from that mesh to a converged one, since HSE06's electronic permittivity changed by about that share in our tests. Uncorrected, the mean electronic permittivity is 7.44.", "Where the gap without exact exchange is narrow or closed, as it is here, HSE06's electronic permittivity can be far off."]}, "run_times": {"this_property": ["HSE06 single point (20 atoms, 3×3×3 k-mesh): 20 s on 16 vCPUs (AMD EPYC).", "HSE06 DFPT permittivity and Born charges with their ground state (20 atoms, 3×3×3 k-mesh): 20 min on 32 vCPUs (AMD EPYC).", "r²SCAN DFPT permittivity and Born charges with their ground state (20 atoms, 3×3×3 k-mesh): 2.1 min on 16 vCPUs (AMD EPYC).", "r²SCAN DFPT permittivity and Born charges with their ground state (20 atoms, 72 k-points, further k-points of its own for the field's response): 1.7 min on 16 vCPUs (AMD EPYC).", "Together these used 12 vCPU-hours."]}}